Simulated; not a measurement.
{"property": "XPS core-level shifts at a defect", "host": "bixbyite In₂O₃", "formula": "In2O3", "space_group": "Ia-3", "defect": "C on a site of O", "symbol": "C_O(+4)", "charge": 4, "series": ["Core-level shifts of the host's atoms around a guest on a site of O in bixbyite In₂O₃"], "method": "Every value is calculated by DFT, and not measured, in the plane-wave PAW program VASP 6.6.1. The cell has 160 sites, on a lattice from r²SCAN in our DFT code, with one mean-value k-point, a cutoff of 410 eV and the PAW files C, In_d and O. The start is the lowest state of this charge in an earlier search of many sites, shapes and spins, in r²SCAN and HSE06. Its relaxation is in the meta-GGA r²SCAN, as a closed shell. That state's bonds, charges and core levels are used to choose at most three atoms, within 5.5 Å of the defect. On that structure, r²SCAN, the screened hybrid HSE06 and the GGA PBEsol give each one's binding energy as the difference of two total energies (ΔSCF), without and with a whole core hole. Its electron leaves the cell, the valence electrons relax, and the atoms and the other core electrons are held. The hole has no spin, and there is no spin–orbit coupling. Such an energy holds a constant of the PAW file, so only its shift is given, from a reference in the same supercell. Our own code aligns each cell with the perfect one by its far atoms' core levels, and takes out the potential of a charged defect's images, as Kumagai and Oba's point charges (Phys. Rev. B 89, 195205) in the crystal's calculated static permittivity. Bader charges are from critic2, with the smooth valence density summed in the whole density's basins, so they can differ from all-electron ones. The warm-ups start from neutral atoms' density, which in a charged cell draws a harmless warning from VASP's mixer (BRMIX).", "definitions": "A positive shift is to a higher binding energy. It's that between two peaks of one sample, with one Fermi level, in the limit of few defects. A defect that moves the Fermi level also moves all the peaks together, which isn't counted. A charged defect's own potential is counted, with no screening by free carriers or by a nearby defect of the other sign. The initial-state part is from the Kohn–Sham core level in the ground state, and the screening part is the rest, which is negative where the electrons screen the hole better than at the reference. The final state is the one that an SCF with a closed shell reached, and there are no satellites, widths or intensities. Few atoms lie beside a dilute defect, so a shift doesn't show that its peak could be seen. A small v is a vacancy.", "lab_check": "This method missed its lab check, whose mark was a mean miss of 25%. On 36 shifts of a host's atom with one or two known bonds changed, r²SCAN's mean miss was 0.63 eV, or 56% of the measured shifts' mean size (59% in HSE06 and 52% in PBEsol). Of the 34 that were measured at 0.3 eV or more, it gave 33 the right sign and 1 almost no shift, but it gave the smaller shift of Si–H in silicon the wrong sign. All are lines of O, C, Si, Ge or As, so no metal's line was checked, and none was measured at a lone defect in a bulk crystal. They are of the same bond at a surface, at an interface or in a film, where its strain, screening and charge differ. Our shift was too large in 13 of the 14 where our defect was charged (mostly O–H), and too small in 15 of the 22 where it was neutral. On 6 shifts between two forms of a guest, mostly in heavily doped or implanted samples, r²SCAN's mean miss was 2.55 eV (89%), with every sign right. Most of that miss is from two shifts in SiO₂ between forms of opposite charge, which it made about 2.5 times too large.", "known_error": "In our tests in r²SCAN, a cell about twice as large moved 35 shifts at 16 charged defects by a mean 0.02 eV (1.5% of their mean size) and at most 0.08, and 12 shifts at 6 neutral ones by a mean 0.04 eV (6%) and at most 0.15, at a deep defect in silicon. A cutoff of 600 eV with harder PAW files for the light elements moved 20 shifts by a mean 0.01 eV (0.7%). Like atoms' core levels in the perfect cells differ by up to 0.04 eV, and mostly by under 0.01, so a shift of under 0.1 eV means little. Searching 61 defects again, with three times the random moves, found a lower state at 7 of their 183 stable charges (4%).", "notes": ["In the search for starts, the same atoms had a lower state as another defect, so this one is metastable."], "lines": [{"line": "C 1s", "atom": "C1", "which": "the defect's own C", "neighbours_in_r²SCAN": "2 O at 1.29 to 1.30 Å and 1 In at 2.28 Å", "Bader_charge_in_r²SCAN_e": 1.2, "against": "the line of C_O(+2) in the same crystal", "no_value": {"r²SCAN": "Its reference gave no value. With the core hole, the electrons didn't pass our tests of convergence."}}, {"line": "O 1s", "atom": "O2", "which": "the O whose bonds the defect changes most, or one of several such, which is on or near a site of its own, 1.3 Å from the nearest part of the defect", "neighbours_in_r²SCAN": "1 C at 1.29 Å and 2 In at 2.23 to 2.34 Å", "Bader_charge_in_r²SCAN_e": -1.27, "against": "the line of O in the perfect crystal", "shift_eV": {"r²SCAN": 4.38, "HSE06": 4.45, "PBEsol": 4.14}, "agreement_between_methods": "The three methods agree on the sign. They span 0.31 eV, or 7% of their mean size.", "parts_in_r²SCAN_eV": {"initial_state": 3.82, "screening": 0.56}, "alignment_and_images_included_in_r²SCAN_eV": 1.14, "reference_sites_in_r²SCAN": [{"neighbours": "4 In at 2.13 to 2.23 Å", "Bader_charge_e": -1.29}]}, {"line": "In 3d", "atom": "In4", "which": "the In whose bonds the defect changes most, or one of several such, which is on or near a site of its own, 2.3 Å from the nearest part of the defect", "neighbours_in_r²SCAN": "4 O at 2.06 to 2.18 Å and 1 C at 2.28 Å", "Bader_charge_in_r²SCAN_e": 1.81, "against": "the line of In on the same kind of site in the perfect crystal", "shift_eV": {"r²SCAN": 1.76, "HSE06": 1.82, "PBEsol": 1.68}, "shift_from_the_mean_line_of_all_its_sites_eV": {"r²SCAN": 1.72, "HSE06": 1.78, "PBEsol": 1.65}, "agreement_between_methods": "The three methods agree on the sign. They span 0.14 eV, or 8% of their mean size.", "parts_in_r²SCAN_eV": {"initial_state": 1.9, "screening": -0.14}, "alignment_and_images_included_in_r²SCAN_eV": 1.14, "reference_sites_in_r²SCAN": [{"is_this_atom's": true, "share": 0.25, "neighbours": "6 O at 2.18 Å", "Bader_charge_e": 1.94, "shift_from_the_mean_eV": -0.04}, {"share": 0.75, "neighbours": "6 O at 2.13 to 2.23 Å", "Bader_charge_e": 1.93, "shift_from_the_mean_eV": 0.01}]}], "structure_in_r²SCAN": {"shape": "One C lies between the sites, with 2 O at 1.29 to 1.30 Å and 1 In at 2.28 Å. A 4-fold site of O is empty, 2.17 Å from the C. Of the host's other atoms, these have drawn apart: In–O from 2.18 to 2.88 Å and In–O from 2.23 to 3.05 Å.", "largest_force_eV_per_Å": 0.03, "triplet_above_the_closed_shell_at_this_structure_and_k_point_eV": 2.22, "nearest_and_most_shifted_atoms": {"columns": "atom, x, y and z (Å from the defect's middle), Bader charge (e), and initial-state shift (eV; C 1s, In 3d and O 1s) from its own site in the perfect crystal, or for one of the defect's own atoms from its reference", "rows": ["C1 0.858 0.606 -0.268 +1.20 +0.91", "O2 1.308 -0.168 -1.194 -1.27 +3.82", "O3 1.489 1.747 -0.215 -1.28 +3.59", "In4 -0.031 0.885 1.815 +1.81 +1.90", "In5 0.029 -1.988 -1.320 +1.86 +1.89", "In6 -2.168 0.948 -0.950 +1.87 +1.67", "In7 -2.640 -1.528 1.801 +1.86 +1.48", "O8 -1.227 -0.551 -2.257 -1.25 +2.11", "O9 -3.403 -0.227 0.247 -1.26 +1.67", "In10 3.402 0.856 -0.973 +1.90 +1.71", "O11 -1.322 -0.238 2.957 -1.26 +1.78", "O12 -1.283 2.176 0.618 -1.26 +1.71", "O13 0.950 -2.777 0.318 -1.26 +1.49", "O14 -0.878 2.246 -2.143 -1.26 +1.57", "In15 -0.016 3.530 -0.657 +1.94 +1.45", "O16 1.485 -0.492 2.575 -1.27 +1.25", "In17 -0.016 0.856 -3.538 +1.89 +1.83"]}, "references": {"C_O(+2)": "One C lies between the sites, with 2 O at 1.28 to 1.31 Å and 2 In at 2.21 to 2.59 Å. A 4-fold site of O is empty, 2.30 Å from the C. Of the host's other atoms, these have drawn apart: In–O from 2.23 to 3.11 Å and O–In from 2.18 to 2.90 Å."}, "primitive_cell_Å": ["5.0785 5.0785 5.0785", "5.0785 -5.0785 -5.0785", "-5.0785 5.0785 -5.0785"], "supercell_matrix": [[-1, 1, 0], [-1, -1, -2], [-1, -2, -1]], "nearest_image_Å": 14.4}, "run_times": ["r²SCAN relaxation in VASP, with core levels and a triplet's single point, 2 runs (160 atoms): 2,293 to 3,744 s each on 16 vCPUs (AMD EPYC, Intel Xeon).", "r²SCAN relaxation of the perfect cell in VASP, with core levels and Bader charges (160 atoms): 545 s on 16 vCPUs (AMD EPYC).", "r²SCAN single point in VASP, and its Bader charges in critic2, 3 runs (160 atoms): 334 to 965 s each on 16 vCPUs (AMD EPYC).", "r²SCAN single points without a core hole and with each, in VASP, from a semilocal warm-up, 4 runs (160 atoms): 1,473 to 5,791 s each on 16 vCPUs (AMD EPYC).", "r²SCAN single points without a core hole and with each, in VASP, from a semilocal warm-up (160 atoms): 2,080 s on 32 vCPUs (Intel Xeon).", "HSE06 single point without a core hole, in VASP, from a semilocal warm-up, 2 runs (160 atoms): 1,614 to 1,738 s each on 16 vCPUs (AMD EPYC, Intel Xeon).", "HSE06 single point with a core hole, in VASP, from a semilocal warm-up, 5 runs (160 atoms): 1,408 to 2,764 s each on 16 vCPUs (AMD EPYC, Intel Xeon).", "PBEsol single points without a core hole and with each, in VASP, from a semilocal warm-up, 3 runs (160 atoms): 446 to 1,579 s each on 16 vCPUs (AMD EPYC).", "PBEsol single point without a core hole, in VASP, from a semilocal warm-up (160 atoms): 215 s on 16 vCPUs (AMD EPYC)."]}